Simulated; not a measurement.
{"formula": "CrTiBr6", "space_group": "C2/c", "property": "Bader charges", "method": {"name": "r²SCAN+U+rVV10 (U = 1 eV on Cr and 1.4 eV on Ti), with Bader's analysis of the density", "program": "our DFT code", "known_error": "In our tests on over 100 crystals, our DFT code's and VASP's mean charges of an element differed by 0.01 e in the median, and by about 0.3 e at most, in perchlorates, where our DFT code's match a calculation with all the electrons."}, "notes": ["A Bader charge is not an oxidation state: in a salt it's usually smaller, and in an alloy it also counts how the atoms share the space.", "Our own script averages the atoms' charges, and gives any maximum of the density on a bond between two like atoms of a non-metal or metalloid to those atoms.", "The remaining notes are on the crystal's structure and ground state.", "The crystal's structure is within 0.1 Å of space group P-31c.", "In our tests on five chlorides and bromides, the gap in r²SCAN with a U was up to 1.5 eV too narrow.", "r²SCAN+U+rVV10 can choose the wrong magnetic order, or give one to a crystal that really has none.", "With a U, an order of the d orbitals can distort a crystal far more than it really does."], "structure": {"cell": {"a": 6.452, "b": 11.166, "c": 12.356, "beta": 90.22}, "sites": [["Cr", "4e", 0, 0.0022, 0.25], ["Ti", "4e", 0, 0.6673, 0.25], ["Br", "8f", 0.1498, 0.1614, 0.8675], ["Br", "8f", 0.17, 0.1556, 0.3692], ["Br", "8f", 0.1814, 0.4911, 0.8678]], "relaxed_in": "r²SCAN+U+rVV10 (U = 1 eV on Cr and 1.4 eV on Ti)", "starting_structure": "a calculated one, made by putting other elements into a structure from the Materials Project or the Crystallography Open Database and relaxing it with the learned potential PET-OMat"}, "values": {"mean_charges_e": {"Cr": 1.49, "Ti": 1.8, "Br": -0.55}, "mean_basin_volumes_Å3": {"Cr": 10.1, "Ti": 10.2, "Br": 33.6}}, "ground_state": {"method": "r²SCAN+U+rVV10", "program": "our DFT code", "energy_above_hull_meV_per_atom": 6, "magnetic_order": "antiferromagnetic", "kind_of_order_is_decided_in_this_method": false}, "notes_on_the_results": {"notes": ["The remaining notes are on the crystal's structure and ground state.", "The crystal's relaxation began in space group P-31c with 16 atoms in the primitive cell, and didn't keep that symmetry."]}, "run_times": {"this_property": ["Our DFT code, r²SCAN+U+rVV10 single point with Bader charges (32 atoms, 54 k-points, spin-polarised): 57 s on 16 vCPUs (AMD EPYC)."]}}